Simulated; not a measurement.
{"formula": "TiCoB", "space_group": "Pnma", "property": "plasma frequency and Fermi velocity", "method": {"name": "r²SCAN", "program": "The DFT code and BoltzTraP2 26.3.1", "known_error": "In our tests on 28 metals, its plasma frequencies missed the measured ones by 13% in the median and were mostly too high, most of all in the magnets Fe and FeSn, at 1.7 and 2.6 times the measured."}, "notes": ["BoltzTraP2 interpolated the bands from 272 irreducible k-points. The sums over the Fermi surface are at 300 K, without spin–orbit coupling. The plasma frequency is Drude's, unscreened. All electrons are taken to have one mean free path λ, which isn't calculated. Correlations that make electrons heavier are left out.", "The remaining notes are on the crystal's structure and ground state.", "r²SCAN puts the magnetic metals Cr, Fe and Co too low in energy beside many of their compounds, so one that has been made can seem unstable, most of all where that element is among its competing phases."], "caution": "The crystal's structure or ground state is in some doubt; see the notes after the results.", "values": {"plasma_frequency_eV": 2.97, "rms_fermi_velocity_1e5_m_per_s": 2.56, "resistivity_times_mean_free_path_1e-16_ohm_m2": 14.8, "lowest_plasma_frequency_eV": 2.71, "highest_plasma_frequency_eV": 3.33, "resistivity_times_mean_free_path_along_best_axis_1e-16_ohm_m2": 12.1, "resistivity_times_mean_free_path_along_worst_axis_1e-16_ohm_m2": 17.6}, "structure": {"cell": {"a": 5.637, "b": 3.289, "c": 6.613}, "sites": [["Ti", "4c", 0.0267, 0.25, 0.184], ["Co", "4c", 0.153, 0.25, 0.5622], ["B", "4c", 0.2815, 0.25, 0.8802]], "relaxed_in": "r²SCAN", "starting_structure": "a calculated one from the Open Quantum Materials Database"}, "ground_state": {"method": "r²SCAN", "program": "dft", "energy_above_hull_meV_per_atom": 77, "magnetic_order": "none"}, "notes_on_the_results": {"notes": ["The plasma frequency is 3.33 eV along b, 2.82 along a and 2.71 along c, with a root mean square of 2.97. On their own k-mesh, these sums have 0.53 states per eV and atom at the Fermi level.", "The resistivity times λ is 12.1 × 10⁻¹⁶ Ω m² along b, 15.7 along a and 17.6 along c, with a harmonic mean of 14.8.", "The remaining notes are on the crystal's structure and ground state.", "Another structure of this formula, one from OQMD in space group P-62m, lies 60 meV per atom below the crystal."]}, "run_times": {"this_property": ["r²SCAN single point with band energies, 3 runs (12 atoms, 360 k-points): from 7 s (bands at 320 k-points) to 15 s (bands at 272 k-points) on 16 vCPUs, summing to 30 s.", "BoltzTraP2, band interpolation and Boltzmann transport, 2 runs (12 atoms, 8 bands): 2 s (112 irreducible k-points) and 3 s (272 irreducible k-points) on 4 vCPUs (AMD EPYC).", "Together these used 8.3 vCPU-minutes."]}}